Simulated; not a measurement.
{"formula": "Ba2Mg9In3", "space_group": "C2/c", "property": "plasma frequency and Fermi velocity", "method": {"name": "r²SCAN", "program": "The DFT code and BoltzTraP2 26.3.1", "known_error": "In our tests on 28 metals, its plasma frequencies missed the measured ones by 13% in the median and were mostly too high, most of all in the magnets Fe and FeSn, at 1.7 and 2.6 times the measured."}, "notes": ["BoltzTraP2 interpolated the bands from 1656 irreducible k-points. The sums over the Fermi surface are at 300 K, without spin–orbit coupling. The plasma frequency is Drude's, unscreened. All electrons are taken to have one mean free path λ, which isn't calculated. Correlations that make electrons heavier are left out."], "values": {"plasma_frequency_eV": 2.33, "rms_fermi_velocity_1e5_m_per_s": 4.05, "resistivity_times_mean_free_path_1e-16_ohm_m2": 39.8, "lowest_plasma_frequency_eV": 2.21, "highest_plasma_frequency_eV": 2.49, "resistivity_times_mean_free_path_along_best_axis_1e-16_ohm_m2": 35.7, "resistivity_times_mean_free_path_along_worst_axis_1e-16_ohm_m2": 43.0}, "structure": {"cell": {"a": 15.574, "b": 8.936, "c": 11.797, "beta": 115.65}, "sites": [["Ba", "8f", 0.1681, 0.0848, 0.2461], ["Mg", "4e", 0, 0.3813, 0.25], ["Mg", "8f", 0.0546, 0.0975, 0.9097], ["Mg", "8f", 0.0942, 0.4189, 0.0417], ["Mg", "8f", 0.0967, 0.3289, 0.7416], ["Mg", "8f", 0.2162, 0.4213, 0.4202], ["In", "4c", 0.25, 0.25, 0], ["In", "8f", 0.0896, 0.2272, 0.4983]], "relaxed_in": "r²SCAN", "starting_structure": "a calculated one from the Alexandria database"}, "ground_state": {"method": "r²SCAN", "program": "dft", "energy_above_hull_meV_per_atom": 4, "magnetic_order": "none"}, "notes_on_the_results": {"notes": ["The plasma frequency is 2.49 eV at 3° from the normal to the ab plane, 2.28 at 3° from a and 2.21 along b, with a root mean square of 2.33. On their own k-mesh, these sums have 0.34 states per eV and atom at the Fermi level.", "The resistivity times λ is 35.7 × 10⁻¹⁶ Ω m² at 12° from the normal to the ab plane, 41.4 at 12° from a and 43.0 along b, with a harmonic mean of 39.8."]}, "run_times": {"this_property": ["r²SCAN single point with band energies, 10 runs (28 atoms, 72 k-points): from 16 s (bands at 35 k-points) to 4.9 min (bands at 828 k-points) on 16 vCPUs, summing to 22 min.", "BoltzTraP2, band interpolation and Boltzmann transport, 5 runs (28 atoms, 10 bands): from 3 s (35 irreducible k-points) to 16 s (1,656 irreducible k-points) on 4 vCPUs (AMD EPYC), summing to 30 s.", "Together these used 6.0 vCPU-hours."]}}